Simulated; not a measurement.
{"formula": "Cu6OF11", "space_group": "P1", "property": "magnetic ground state among collinear orders", "method": {"name": "r²SCAN", "program": "dft", "known_error": "On oxides and halides that come out as metals without a U in our tests, it told rightly whether a magnet has a net moment or is an antiferromagnet in 25 of 44, and gave moments to 32 of 38 that have no magnetic order. Its competing phases and elements may have used any of our builds. Put on one zero, their energies agreed within 0.13 meV per atom in nine of ten, but about one magnetic run in fifty ended in another state."}, "notes": ["The moments are spins alone, and a site's is that within a sphere whose radius is about 0.4 of its atom's shortest bond.", "A label such as Cu1 counts that element's sites, in the structure's order.", "Without a U, r²SCAN can turn an insulating oxide or halide with moments into a metal.", "r²SCAN can give a metal moments that are too large, or that the real one lacks, and can choose the wrong order."], "caution": "Some of these results are doubtful; see the notes after them.", "structure": {"cell": {"a": 3.235, "b": 6.376, "c": 10.297, "alpha": 108.02, "beta": 93.79, "gamma": 93.58}, "sites": [["Cu", "1a", 0, 0, 0], ["Cu", "1a", 0.0038, 0.3339, 0.6645], ["Cu", "1a", 0.4979, 0.8354, 0.6655], ["Cu", "1a", 0.5026, 0.4996, 0.9986], ["Cu", "1a", 0.516, 0.1456, 0.3313], ["Cu", "1a", 0.9948, 0.6795, 0.3322], ["O", "1a", 0.0081, 0.9641, 0.3228], ["F", "1a", 0.0393, 0.6275, 0.6592], ["F", "1a", 0.0423, 0.2927, 0.9925], ["F", "1a", 0.4487, 0.7494, 0.4699], ["F", "1a", 0.4619, 0.4087, 0.8024], ["F", "1a", 0.4645, 0.0755, 0.135], ["F", "1a", 0.5461, 0.2589, 0.5266], ["F", "1a", 0.5423, 0.9237, 0.8611], ["F", "1a", 0.5403, 0.5904, 0.1944], ["F", "1a", 0.9594, 0.0417, 0.6721], ["F", "1a", 0.9632, 0.7047, 1.003], ["F", "1a", 0.9846, 0.3761, 0.3351]], "relaxed_in": "r²SCAN", "starting_structure": "a calculated one from the Materials Project"}, "values": {"magnetic_order": "ferrimagnetic", "kind_of_order_is_decided_in_this_method": false, "net_moment_μB_per_formula_unit": 1.0, "magnetisation_T": 0.058, "site_moments_μB": {"Cu1": -0.73, "Cu2": -0.73, "Cu3": 0.75, "Cu4": 0.75, "Cu5": 0.92, "Cu6": -0.51, "O": 0.39, "F11": 0.03}, "spin_polarisation_at_fermi_level_percent": -90, "whole_band_gap_of_the_insulating_spin_eV": 1.12, "list_of_orders": [{"order": "spins opposed in none of the Cu1–Cu1 pairs at 3.25 Å, none of the Cu5–Cu6 pairs at 3.31 Å, half of the Cu1–Cu4 pairs at 3.47 Å, half of the Cu2–Cu3 pairs at 3.47 Å, none of the Cu2–Cu5 pairs at 3.49 Å and all of the Cu2–Cu4 pairs at 3.50 Å", "energy_meV_per_magnetic_atom": -15.1}, {"order": "spins opposed in none of the Cu1–Cu1 pairs at 3.25 Å, none of the Cu5–Cu6 pairs at 3.31 Å, half of the Cu1–Cu4 pairs at 3.47 Å, half of the Cu2–Cu3 pairs at 3.47 Å, all of the Cu2–Cu5 pairs at 3.49 Å and all of the Cu2–Cu4 pairs at 3.50 Å", "energy_meV_per_magnetic_atom": -14.8}, {"order": "spins opposed in none of the Cu1–Cu1 pairs at 3.25 Å, none of the Cu5–Cu6 pairs at 3.31 Å, half of the Cu1–Cu4 pairs at 3.47 Å, half of the Cu2–Cu3 pairs at 3.47 Å, none of the Cu2–Cu5 pairs at 3.49 Å and none of the Cu2–Cu4 pairs at 3.50 Å", "energy_meV_per_magnetic_atom": -13.6}, {"order": "the ground state's order (spins opposed in none of the Cu1–Cu1 pairs at 3.25 Å, all of the Cu5–Cu6 pairs at 3.31 Å, all of the Cu1–Cu4 pairs at 3.47 Å, all of the Cu2–Cu3 pairs at 3.47 Å, all of the Cu2–Cu5 pairs at 3.49 Å and all of the Cu2–Cu4 pairs at 3.50 Å)", "energy_meV_per_magnetic_atom": -9.0}, {"order": "parallel spins", "energy_meV_per_magnetic_atom": 0}, {"order": "spins opposed in all of the Cu1–Cu1 pairs at 3.25 Å, all of the Cu5–Cu6 pairs at 3.31 Å, all of the Cu1–Cu4 pairs at 3.47 Å, none of the Cu2–Cu3 pairs at 3.47 Å, none of the Cu2–Cu5 pairs at 3.49 Å and all of the Cu2–Cu4 pairs at 3.50 Å", "energy_meV_per_magnetic_atom": 5.0}]}, "ground_state": {"method": "r²SCAN", "program": "dft", "energy_above_hull_meV_per_atom": 44}, "notes_on_the_results": {"notes": ["By their coarse meshes of k-points, the list's energies can be several meV off.", "The polarisation is averaged over about 0.1 eV, and is negative since it favours the minority spin.", "Another structure of this formula, one from the Materials Project in space group P1 too but with its atoms arranged differently, lies 5 meV per atom below the crystal.", "The magnetic order is undecided, since the lowest states are too close to rank with confidence. One of them has opposed spins and no net moment, and the values are for another. Spins are parallel out to 3.24 Å, and opposed in all of the Cu5–Cu6 pairs at 3.33 Å and in all at 3.44 Å.", "This is the lowest state found from 47 collinear starts. The list's distances and energies, per Cu, are from rougher runs with fewer k-points, on the structure relaxed from parallel spins. With the two compared states relaxed and with the full k-points, this state lies 19.3 meV per Cu below parallel spins. The order that is lowest in the list ends 1.6 meV per Cu above this one. The gap depends on the order: in r²SCAN and on the same k-points, another state, with opposed spins and no net moment, has a gap of 0.23 eV. The list leaves out further states, from −13.5 up.", "This order ends lower than in the list, after a relaxation that strains the crystal by up to 1.1% and shifts atoms by up to 0.14 Å.", "It is a half-metal, with its gap in the majority spin. The polarisation's average reaches an edge of that gap, so the polarisation isn't a half-metal's 100% in the other spin, and the crystal may only be near one."]}}